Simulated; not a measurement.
{"material": "amorphous SiO₂/largely crystalline HfO₂ with an oxide layer of 75% Li and 25% Sr", "family": "dipole layers between amorphous silica and largely crystalline hafnia", "design": {"dopant": "Sr", "codopant": "Li", "share": 75}, "added_cations_1e14_per_cm2": {"Li": 5.44, "Sr": 1.81}, "method": "Learned potentials made this structure. NEP89 quenched the two films, and PET-MAD relaxed them, and then, with every mass set to 25 u, melted the middle of the stack at 5000 K, held it at 3200 K for 4.5 ps, cooled it to 1400 K in 9 ps and then to 100 K, and relaxed it. r²SCAN at 500 eV (PAW, Γ point, dipole correction) then relaxed it for up to 12 steps, towards 0.12 eV/Å. Atoms tagged 0 stayed where the potentials put them, and those tagged 2 moved as one body. The undoped stacks' and crystalline oxides' values were calculated beforehand in the DFT code, with the same PAW files. A threshold shift is the vacuum step of a blank, which is the same stack with a layer of HfO₂, less this stack's.", "check_against_measurements": "This method missed its check: for six elements, differences between mean shifts were 0.32 V off, where 0.25 was allowed and predicting no change gives 0.44. That supports a large change's direction, and not its size. The other quantities are unchecked. No measured shift was compared for Li. Measured with Sr alone, in other stacks: the most negative of five caps of unknown dose (Kirsch et al., Applied Physics Letters, 2008), whose shifts were 0.25 to 0.6 V in size (Sivasubramani et al., VLSI Symposium 2007).", "limits": "There is no silicon channel, gate metal or fixed charge, and the layer was put at the interface by hand. The potentials have no explicit long-range electrostatics. PET-MAD's energies favour large dipoles more than r²SCAN's do, so it probably exaggerates differences between layers. The slab's free faces can set its gap. The melt's height is fixed by an assumed volume for each oxide, which the added thickness mostly repeats.", "note": "This is one small glass. Its step scatters from glass to glass by 0.6 to 1.2 V, depending on the layer, so only the mean of many is a prediction. A state's shares are as the DFT code divides it among the atoms, and another division would give other shares.", "zero_of_the_shifts": "The blank only adds HfO₂ to HfO₂, which should shift nothing, yet its vacuum step lies 0.26 ± 0.05 V from that of the stack with no layer, for an unknown cause. So the zero of these shifts is unsure by about that much, and those from the blank were mostly more negative than the measured ones.", "threshold_shift_of_all_cells_V": {"mean": -1.035, "standard_error": 0.076, "cells": 128, "mean_from_the_stack_with_no_layer": -0.77}, "r2SCAN": {"vacuum_step_hafnia_less_silica_eV": -0.679, "slab_gap_eV": 4.401, "highest_filled_state_shares": {"O": 0.95, "Si": 0.0, "Hf": 0.05, "Li": 0.0, "Sr": 0.0}, "lowest_empty_state_shares": {"O": 0.47, "Si": 0.02, "Hf": 0.49, "Li": 0.02, "Sr": 0.01}, "threshold_shift_V": -0.069, "largest_force_left_eV_per_angstrom": 0.118, "dopants": {"Li": {"effective_coordination_number": 3.35, "oxygen_bond_angstrom": 1.958, "share_of_its_oxygens_on_Si": 0.72, "share_of_its_oxygens_on_Hf": 0.72}, "Sr": {"effective_coordination_number": 5.02, "oxygen_bond_angstrom": 2.537, "share_of_its_oxygens_on_Si": 0.4, "share_of_its_oxygens_on_Hf": 0.9}}, "Si_O_Si_bridges": 41, "oxygens_on_one_Si": 14, "O_O_bonds": 0}, "structure_from_the_learned_potentials": {"cell_angstrom": [10.5, 10.5, 28.0], "elements": "O Si Si O Si Si O O O O O O O O Si Si O Si O O Si O Si O O O O O O O O O Si Si Si Si O Si O O O O O O O O O Si Si Si O O Si O Si Si Si O O Si O Si O O O O O O O O Si O O O O Hf O Hf Hf O O Hf O O Hf O O O O O O O O O Hf O O O O Hf Hf O Hf Hf Hf O O Hf O Hf O O Hf Hf Hf O Hf O Hf Hf O Hf O O O O O O O O O O O O Hf O O Hf O O Hf Hf O O Li O Li Li Li Li O O Sr Li O O Sr", "tags": "0011110101001001111010101000011110000011100111111000010001011110000010012121122121112112222211121212122112222122222112121111111221211112222112121111111111111", "positions_angstrom": [[3.792, 8.636, 7.837], [7.759, 6.128, 6.104], [9.818, 1.264, 9.647], [4.707, 9.955, 12.437], [10.498, 8.748, 9.192], [10.234, 8.034, 12.0], [2.529, 9.743, 5.908], [4.071, 5.186, 10.024], [0.84, 8.974, 7.711], [9.586, 7.398, 9.062], [9.82, 1.981, 8.24], [0.315, 0.647, 6.22], [0.664, 8.493, 10.673], [5.934, 2.507, 5.814], [5.158, 8.145, 8.578], [4.996, 10.165, 14.045], [7.805, 3.795, 12.123], [3.216, 1.023, 9.253], [4.399, 1.102, 14.587], [5.305, 6.587, 8.196], [0.985, 3.038, 14.102], [7.894, 6.068, 7.715], [3.372, 4.971, 11.457], [7.062, 10.428, 5.768], [6.471, 3.02, 9.91], [6.581, 5.103, 5.656], [7.075, 1.338, 7.966], [5.059, 8.904, 5.53], [7.426, 7.683, 5.695], [5.237, 8.449, 10.167], [8.695, 8.65, 11.774], [6.024, 0.499, 10.461], [7.911, 3.501, 10.56], [0.003, 4.905, 6.243], [1.467, 10.311, 6.993], [2.9, 5.617, 6.037], [6.392, 8.9, 7.836], [5.436, 4.038, 6.121], [9.865, 3.463, 14.068], [1.866, 4.25, 11.197], [8.692, 2.013, 10.556], [0.161, 3.307, 6.09], [8.515, 2.015, 5.917], [3.053, 6.216, 12.438], [0.065, 8.836, 13.428], [1.348, 2.22, 12.736], [3.065, 2.195, 10.388], [8.896, 3.838, 15.366], [6.08, 1.582, 9.218], [7.073, 1.446, 6.347], [10.377, 5.223, 7.842], [4.625, 1.343, 8.545], [3.629, 8.592, 6.201], [8.67, 4.754, 9.807], [6.535, 8.962, 6.197], [9.963, 1.967, 6.62], [4.356, 5.309, 8.461], [0.651, 1.735, 10.407], [9.2, 5.596, 5.522], [1.726, 2.62, 11.201], [3.423, 10.207, 10.164], [4.864, 9.881, 10.855], [9.697, 10.177, 9.4], [1.372, 5.433, 5.569], [4.016, 4.548, 5.45], [2.956, 5.472, 7.662], [5.168, 4.098, 7.736], [2.117, 0.875, 8.066], [1.83, 4.375, 14.188], [3.246, 7.139, 5.629], [9.157, 5.873, 8.695], [6.607, 10.186, 14.145], [4.338, 7.397, 22.55], [2.664, 6.555, 15.495], [0.84, 10.211, 22.505], [6.214, 9.853, 18.276], [8.338, 6.311, 17.465], [0.84, 3.592, 21.015], [4.34, 8.843, 21.028], [0.721, 6.265, 17.926], [6.092, 5.006, 20.534], [2.407, 5.394, 18.39], [8.087, 3.761, 18.884], [7.913, 8.909, 18.911], [4.339, 3.591, 21.017], [5.78, 0.924, 16.994], [0.786, 3.826, 18.914], [6.092, 10.256, 20.544], [0.839, 4.957, 22.49], [7.837, 10.211, 22.505], [7.842, 4.958, 22.49], [2.59, 5.005, 20.534], [5.274, 6.44, 15.205], [4.166, 9.073, 14.835], [2.355, 10.109, 18.4], [7.837, 2.153, 22.546], [6.054, 8.333, 16.931], [7.837, 7.398, 22.549], [4.666, 3.74, 15.066], [6.088, 6.253, 22.12], [8.493, 9.423, 13.567], [4.337, 2.151, 22.548], [0.84, 8.845, 21.03], [1.123, 2.559, 17.319], [7.163, 6.822, 15.947], [2.59, 2.476, 20.733], [9.59, 7.73, 20.739], [7.839, 8.844, 21.029], [9.588, 10.257, 20.549], [3.702, 5.336, 14.291], [6.088, 7.73, 20.737], [2.589, 10.258, 20.546], [9.589, 6.252, 22.12], [9.588, 1.01, 22.129], [2.589, 6.253, 22.12], [7.879, 0.864, 18.4], [9.574, 5.154, 18.416], [0.839, 2.153, 22.545], [7.078, 2.532, 17.731], [6.089, 1.006, 22.127], [8.303, 7.932, 14.889], [9.54, 10.102, 18.361], [2.402, 9.025, 16.747], [4.288, 9.411, 18.822], [9.729, 9.893, 16.439], [3.825, 6.625, 18.083], [5.274, 3.263, 17.953], [9.588, 2.478, 20.735], [4.343, 10.209, 22.502], [2.811, 1.217, 17.196], [4.34, 4.957, 22.491], [9.912, 3.885, 16.682], [0.744, 8.991, 18.932], [1.069, 1.986, 15.328], [4.02, 7.743, 16.407], [9.59, 5.005, 20.533], [6.087, 2.478, 20.734], [7.838, 3.592, 21.016], [2.59, 7.731, 20.738], [2.731, 3.806, 17.163], [4.3, 2.385, 16.445], [2.589, 1.008, 22.128], [8.978, 0.784, 13.858], [0.839, 7.397, 22.549], [10.355, 0.491, 15.054], [8.107, 5.163, 14.951], [2.9, 10.406, 15.472], [8.761, 5.354, 12.895], [9.112, 2.186, 12.667], [1.205, 5.608, 12.615], [10.178, 6.462, 12.279], [4.269, 4.097, 12.457], [0.394, 7.741, 15.793], [7.664, 0.839, 15.306], [7.778, 2.7, 15.797], [0.612, 1.013, 18.415], [5.872, 2.652, 13.192]]}, "structure_after_r2SCAN": {"cell_angstrom": [10.5, 10.5, 28.0], "elements": "O Si Si O Si Si O O O O O O O O Si Si O Si O O Si O Si O O O O O O O O O Si Si Si Si O Si O O O O O O O O O Si Si Si O O Si O Si Si Si O O Si O Si O O O O O O O O Si O O O O Hf O Hf Hf O O Hf O O Hf O O O O O O O O O Hf O O O O Hf Hf O Hf Hf Hf O O Hf O Hf O O Hf Hf Hf O Hf O Hf Hf O Hf O O O O O O O O O O O O Hf O O Hf O O Hf Hf O O Li O Li Li Li Li O O Sr Li O O Sr", "tags": "0011110101001001111010101000011110000011100111111000010001011110000010012121122121112112222211121212122112222122222112121111111221211112222112121111111111111", "positions_angstrom": [[3.792, 8.636, 7.837], [7.759, 6.128, 6.104], [9.847, 1.29, 9.661], [4.73, 9.837, 12.41], [10.558, 8.718, 9.196], [10.458, 7.916, 11.938], [2.529, 9.743, 5.908], [4.098, 5.233, 10.035], [0.84, 8.974, 7.711], [9.589, 7.404, 9.051], [9.82, 1.981, 8.24], [0.315, 0.647, 6.22], [0.844, 8.376, 10.585], [5.934, 2.507, 5.814], [5.158, 8.145, 8.578], [5.207, 9.962, 13.976], [7.886, 3.718, 12.113], [3.222, 1.022, 9.227], [4.588, 0.878, 14.523], [5.305, 6.587, 8.196], [1.26, 2.896, 14.029], [7.894, 6.068, 7.715], [3.494, 4.978, 11.507], [7.062, 10.428, 5.768], [6.449, 3.025, 9.924], [6.581, 5.103, 5.656], [7.075, 1.338, 7.966], [5.059, 8.904, 5.53], [7.426, 7.683, 5.695], [5.235, 8.443, 10.156], [8.915, 8.502, 11.684], [5.999, 0.508, 10.47], [7.925, 3.471, 10.542], [0.003, 4.905, 6.243], [1.467, 10.311, 6.993], [2.9, 5.617, 6.037], [6.392, 8.9, 7.836], [5.436, 4.038, 6.121], [10.148, 3.318, 13.9], [1.963, 4.302, 11.258], [8.606, 1.936, 10.481], [0.161, 3.307, 6.09], [8.515, 2.015, 5.917], [3.256, 6.162, 12.587], [0.305, 8.755, 13.327], [1.732, 2.12, 12.679], [3.046, 2.265, 10.243], [9.217, 3.72, 15.224], [6.08, 1.587, 9.216], [7.073, 1.446, 6.347], [10.377, 5.223, 7.842], [4.625, 1.343, 8.545], [3.629, 8.592, 6.201], [8.666, 4.734, 9.791], [6.535, 8.962, 6.197], [9.963, 1.967, 6.62], [4.356, 5.309, 8.461], [0.56, 1.948, 10.489], [9.2, 5.596, 5.522], [1.805, 2.684, 11.169], [3.41, 10.24, 10.185], [4.852, 9.861, 10.839], [9.852, 10.19, 9.487], [1.372, 5.433, 5.569], [4.016, 4.548, 5.45], [2.956, 5.472, 7.662], [5.168, 4.098, 7.736], [2.117, 0.875, 8.066], [2.076, 4.246, 14.221], [3.246, 7.139, 5.629], [9.157, 5.873, 8.695], [6.814, 10.097, 13.908], [4.725, 7.216, 22.349], [3.048, 6.136, 15.865], [1.228, 10.03, 22.304], [6.613, 9.717, 18.124], [8.73, 6.176, 17.298], [1.227, 3.41, 20.814], [4.728, 8.662, 20.827], [1.056, 6.16, 17.809], [6.479, 4.825, 20.332], [2.788, 5.259, 18.001], [8.459, 3.61, 18.682], [8.302, 8.754, 18.712], [4.726, 3.409, 20.816], [6.184, 0.744, 16.774], [1.183, 3.697, 18.692], [6.479, 10.075, 20.342], [1.226, 4.775, 22.289], [8.225, 10.029, 22.303], [8.229, 4.776, 22.289], [2.977, 4.824, 20.333], [5.575, 6.232, 15.199], [4.52, 8.805, 14.798], [2.694, 9.935, 18.242], [8.224, 1.972, 22.345], [6.445, 8.162, 16.828], [8.224, 7.216, 22.348], [5.014, 3.508, 14.91], [6.476, 6.072, 21.919], [8.709, 9.32, 13.453], [4.725, 1.97, 22.347], [1.227, 8.663, 20.829], [1.454, 2.37, 17.16], [7.502, 6.659, 15.838], [2.978, 2.295, 20.532], [9.977, 7.549, 20.537], [8.227, 8.663, 20.828], [9.976, 10.075, 20.347], [4.007, 5.139, 14.348], [6.476, 7.548, 20.536], [2.976, 10.076, 20.345], [9.976, 6.07, 21.919], [9.975, 0.828, 21.928], [2.976, 6.071, 21.919], [8.25, 0.726, 18.251], [9.963, 5.001, 18.251], [1.227, 1.972, 22.344], [7.407, 2.379, 17.603], [6.476, 0.824, 21.926], [8.549, 7.847, 14.78], [9.911, 9.961, 18.192], [2.739, 8.782, 16.632], [4.658, 9.228, 18.563], [10.144, 9.752, 16.274], [4.283, 6.454, 18.171], [5.572, 3.01, 17.873], [9.976, 2.296, 20.534], [4.731, 10.028, 22.301], [3.129, 0.991, 17.003], [4.728, 4.775, 22.289], [10.283, 3.764, 16.491], [1.092, 8.824, 18.74], [1.313, 1.785, 15.194], [4.429, 7.581, 16.509], [9.978, 4.824, 20.332], [6.475, 2.296, 20.533], [8.226, 3.411, 20.815], [2.977, 7.55, 20.537], [3.094, 3.54, 16.937], [4.633, 2.159, 16.312], [2.977, 0.826, 21.927], [9.207, 0.677, 13.729], [1.227, 7.216, 22.348], [10.694, 0.268, 14.782], [8.474, 5.068, 14.798], [3.163, 10.187, 15.39], [8.941, 5.278, 12.82], [9.232, 2.141, 12.607], [1.399, 5.514, 12.758], [10.416, 6.35, 12.242], [4.418, 4.016, 12.39], [0.677, 7.583, 15.74], [7.853, 0.795, 15.127], [8.094, 2.614, 15.684], [0.979, 0.86, 18.308], [5.921, 2.375, 12.916]]}, "run_times": ["melt and quench of 2 cells with the learned potential PET-MAD, 64 runs (157 atoms): 3,216 to 5,076 s each on 4 vCPUs (AMD EPYC).", "r²SCAN relaxation, 128 runs (157 atoms): 80 to 782 s each on 16 vCPUs (AMD EPYC, Intel Xeon).", "HSE06 single point, 4 runs (157 atoms): 375 to 654 s each on 16 vCPUs (AMD EPYC)."]}